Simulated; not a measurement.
{"formula": "K4CoP2S8", "space_group": "P-1", "property": "altermagnetism and spin splitting", "method": {"name": "r²SCAN+rVV10", "program": "dft", "known_error": "Its classing of a given order agreed with a second analysis for all 137 antiferromagnets in our tests, so it is as sure as the calculated order and structure."}, "notes": ["These values belong to the calculated collinear order, which may well not be the real one, and another order would have others.", "The remaining notes are on the crystal's structure and ground state.", "Without a U, the gap in r²SCAN+rVV10 of a compound with moments on an open d shell can be several times too narrow.", "r²SCAN+rVV10 can choose the wrong magnetic order, or give one to a crystal that really has none."], "caution": "The crystal's structure or ground state is in some doubt; see the notes after the results.", "values": {"is_altermagnet": false, "largest_spin_moment_within_a_sphere_μB": 1.05}, "structure": {"cell": {"a": 6.371, "b": 6.788, "c": 8.902, "alpha": 87.28, "beta": 79.76, "gamma": 83.49}, "sites": [["K", "2i", 0.2604, 0.7737, 0.5104], ["K", "2i", 0.2973, 0.3306, 0.138], ["Co", "1a", 0, 0, 0], ["P", "2i", 0.1654, 0.2673, 0.7376], ["S", "2i", 0.1424, 0.8083, 0.1776], ["S", "2i", 0.2188, 0.5288, 0.8134], ["S", "2i", 0.2371, 0.2537, 0.5074], ["S", "2i", 0.3169, 0.0346, 0.854]], "relaxed_in": "r²SCAN+rVV10", "starting_structure": "a calculated one from the Open Quantum Materials Database"}, "ground_state": {"method": "r²SCAN+rVV10", "program": "dft", "energy_above_hull_meV_per_atom": 34, "magnetic_order": "antiferromagnetic", "kind_of_order_is_decided_in_this_method": false}, "notes_on_the_results": {"notes": ["In the calculated order, spins are opposed in all of the Co–Co pairs at 6.37 Å and in all at 6.79 Å. The real crystal's pattern can be another.", "It isn't an altermagnet, since a translation takes one spin's atoms to the other's, which makes the two spins' bands the same at every k-point. None of the orders that were searched is one.", "The remaining notes are on the crystal's structure and ground state.", "The magnetic order is undecided, since the lowest states are too close to rank with confidence.", "The gap depends on the order: in r²SCAN+rVV10 and on the same k-points, another state, with a net moment of 1.0 μB per formula unit, has a gap that is 0.11 eV narrower."]}}